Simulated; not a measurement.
{"fragment": "HCOOH", "formula": "CH2O2", "covered_by": "PhMe*, 2 in the cell, or 1.1 a nm²", "abbreviations": {"PhMe": "toluene, C7H8"}, "face": "Mo(110)", "about": "Part of a network of reactions for the thermal atomic layer deposition of Mo on itself. The slab was cut from the crystal at rev-vdW-DF2's lattice (a = 3.149 Å), and is 6.7 Å thick, with its lowest 50% of atoms held. In rev-vdW-DF2's tests of this slab with Cl, CO and an adatom, a finer k-mesh than the energies' moved an energy of adsorption by up to 0.03 eV (1.5%), a wider cell (where the site was the same) by 0.02 eV (0.8%), and more held layers by 0.02 eV (0.9%), where the percentages are of those energies' mean size. ", "method": "Plane-wave PAW DFT in our DFT code. rev-vdW-DF2 made the structures and vibrations, from starts that learned potentials proposed, and r²SCAN+rVV10, optB88-vdW and RPBE are single points on those structures. optB88-vdW is close kin to rev-vdW-DF2, so their agreement shows little. RPBE has no dispersion, so it binds large fragments too weakly, to the slab and to each other. A star marks what is adsorbed. Energies are electronic, with no zero-point energy unless they say so. PET-MAD ran with D3 dispersion. The slab is Mo100, with its lowest 50 atoms held, in a cell of 1.75 nm² by 25 Å, with a dipole correction. Its k-mesh is 2×2 shifted for structures and 3×3 for energies, which are extrapolated from a Gaussian smearing of 0.2 eV. Each energy had a search for lower electronic states. rev-vdW-DF2's also tested for a magnet, and the other methods have spin only where it found one. In a bond or a structure the slab's atoms are marked (s) and the layer's (l), and z is from the slab's highest atom under the layer alone. Atoms count as bonded within 1.22 times the sum of their covalent radii plus 0.1 Å, and hollows of different stacking aren't told apart. Wavenumbers are with the slab held still, so by the reduced mass the stretch of a bond to one of its atoms is too low, by up to about half where that atom is much the lighter. The layer is held still too, so the stretch of a heavy atom's bond to one of its light atoms can be several times too low. The layer's copies are spectators, and whatever the equation names is added to them. Every structure has that same count, which stay whole on the slab but are arranged anew, and its energy is taken against the layer alone, as its own search arranged it, which needn't be the lowest way. What is added can squeeze the spectators into the rest of a small cell, which can cost more than on a wide face at this coverage. Only a metal atom that is added, bare or in a complex, may bond to spectators, and not if one of its ligands is their like. Any other bond to one counts as another species, and so as another step. Whether such a layer would form, or last at a process's temperature, isn't tested here.", "the_layer_alone_in_rev-vdW-DF2": {"copies_by_their_bonds": {"C to 1 Mo (×3); C to 2 Mo (×2); C to 3 Mo": 2}}, "known_errors": ["Against 9 binding energies of H, O and small molecules on Ru, Rh and Ir, derived from measurements, the mean absolute error was 0.33 eV (29% of the mean size) in rev-vdW-DF2, 0.49 (43%) in r²SCAN+rVV10, 0.33 (29%) in optB88-vdW and 0.29 (25%) in RPBE. In rev-vdW-DF2, all of them were too strong. RPBE's error is mostly that of NH₃ and two alkanes, which it binds too weakly or not at all. In rev-vdW-DF2, 7 differences between them of over 0.2 eV (0.61 on average) were 25% off, and 100% had the right sign. So rev-vdW-DF2 missed our pass mark (0.2 eV and 25%, with differences under 50% off and 85% right in sign). Trends between faces are barely tested. No measured case had a halogen, a precursor or a large ligand, or was on Mo or a compound.", "That check is of clean faces. Among spectators only two values were checked, water's binding among O on Ru and CO's barrier to burning among O on Rh (with 0.44 of a layer, against the measured 0.5), and the mean absolute error was 0.18 eV (20% of the mean size) in rev-vdW-DF2, 0.33 (37%) in r²SCAN+rVV10, 0.18 (21%) in optB88-vdW and 0.27 (30%) in RPBE. These are too few for a pass.", "A lower arrangement may exist. A fragment that is no step's reactant has seldom had such a start.", "Of 161 random states and tops on covered faces, a search twice as long from another seed found one lower by over 0.1 eV for 29 (18%), by 1.12 eV at most, and only a higher one for 25. It found one for 1 of the 2 that had none.", "In 14 random cases with no spin in the narrower cells, VASP's r²SCAN+rVV10 gave the saddles' heights over their two ends within 0.008 eV of this program's on average (1.0% of their mean size), and 0.04 eV at worst."], "search": "The learned potential PET-MAD relaxed 73 starts, and then 32 changes to the lowest. Some were set aside, as it broke up (4 starts). Another learned potential relaxed the lowest again. DFT relaxed 4 of the proposed structures.", "reaction": "HCOOH(g) → HCOOH*", "its_energy_eV": {"covered": {"rev-vdW-DF2": -1.69, "r²SCAN+rVV10": -1.93, "optB88-vdW": -1.72, "RPBE": -0.62, "range": "1.31 eV, 88% of their mean size (0.24 eV without RPBE)", "signs": "agree"}, "clean": {"rev-vdW-DF2": -1.69, "r²SCAN+rVV10": -1.93, "optB88-vdW": -1.72, "RPBE": -0.67}}, "rise_from_the_clean_face_eV": {"rev-vdW-DF2": 0.0, "r²SCAN+rVV10": 0.0, "optB88-vdW": 0.0, "RPBE": 0.05, "range": "0.05 eV, of values near zero (0.00 eV without RPBE)", "signs": "too near zero to tell"}, "in_rev-vdW-DF2": {"bonded": "O to 2 Mo; C to 1 Mo; O to 1 Mo", "bonded_on_the_clean_face": "O to 2 Mo; C to 1 Mo; O to 1 Mo", "bonds_to_the_slab_Å": {"O1–Mo(s)": [2.15, 2.19], "C2–Mo(s)": [2.2], "O4–Mo(s)": [2.26]}, "own_bonds_Å": {"O1–C2": 1.42, "C2–H3": 1.1, "C2–O4": 1.48, "O4–H5": 0.98}, "bader_charge_e": -1.03, "bader_charges_e": {"O1": -1.1, "C2": 0.56, "H3": 0.03, "O4": -1.07, "H5": 0.55}, "work_function_eV": {"the_layer_alone": 3.99, "with_it": 3.83}, "wavenumbers_cm-1": "138 167 234 301 358 461 486 544 765 872 1082 1187 1253 2921 3481", "to_the_nearest_spectators_Å": ["O4–H(l) 2.62", "H5–H(l) 3.64"], "structure_Å": "O1 0.00 0.00 1.54; C2 1.33 0.41 1.81; H3 1.34 1.00 2.75; O4 2.15 -0.80 2.06; H5 1.60 -1.47 2.53; Mo(s) -0.01 -1.38 -0.12; Mo(s) -0.91 1.20 -0.04; Mo(s) 1.90 1.29 -0.12; Mo(s) 2.77 -1.38 -0.04; H(l) 4.65 -1.35 2.60; H(l) 0.67 -4.99 2.44"}, "notes": ["Some of the clean face's values are from a cell of another width."], "run_times": ["a search for a fragment's layers with the learned potential PET-MAD (175 atoms): 1,630 s on 16 vCPUs (AMD EPYC).", "anneals by molecular dynamics, and relaxations with a learned potential, and not DFT (130 atoms): 56 s on one shared H100.", "relaxations with a learned potential, and not DFT, 2 runs (130 to 135 atoms): 2 s each on one shared H100.", "rev-vdW-DF2 relaxation of a slab in our DFT code, 8 runs (130 to 135 atoms): 280 to 1,262 s each on 16 vCPUs (AMD EPYC, Intel Xeon).", "rev-vdW-DF2 single point on a slab in our DFT code, with a search for lower electronic states, 3 runs (130 to 135 atoms): 67 to 724 s each on 16 vCPUs (AMD EPYC).", "a search for a fragment's poses with the learned potential PET-MAD (105 atoms): 440 s on 16 vCPUs (AMD EPYC).", "a search for a fragment's poses among spectators with the learned potential PET-MAD (135 atoms): 1,172 s on 16 vCPUs (Intel Xeon).", "r²SCAN+rVV10 single point on a slab in our DFT code, with a search for lower electronic states, 2 runs (130 to 135 atoms): 355 to 367 s each on 16 vCPUs (AMD EPYC).", "optB88-vdW single point on a slab in our DFT code, with a search for lower electronic states, 2 runs (130 to 135 atoms): 108 to 146 s each on 16 vCPUs (AMD EPYC).", "RPBE single point on a slab in our DFT code, with a search for lower electronic states, 2 runs (130 to 135 atoms): 95 to 120 s each on 16 vCPUs (AMD EPYC, Intel Xeon).", "rev-vdW-DF2 force constants of an adsorbate by finite differences in our DFT code (135 atoms): 1,663 s on 16 vCPUs (Intel Xeon)."]}